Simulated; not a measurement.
{"formula": "Rb2SrPuBr8", "space_group": "P2/m", "property": "refractive index and optical absorption", "method": {"name": "r²SCAN+rVV10 by independent particles, moved to HSE06's gap, without excitons, local fields, phonons or spin–orbit coupling", "program": "dft", "known_error": "We have no test on magnets, and in our tests on 54 other crystals with direct gaps over 1.2 eV, it missed the refractive index measured below the gap by 3% on average."}, "notes": ["Spin–orbit coupling, which is left out, splits a partly filled f shell, and may change the gap and this spectrum markedly.", "The onsets share the error of HSE06's gap. We have no test on such magnets, and in our tests on four magnetic dioxides of actinides HSE06 missed the measured gap by 0.3 eV on average.", "The remaining notes are on the crystal's structure and ground state.", "A partly filled 5f shell has several states in r²SCAN, and a calculation can end in one that is up to 0.1 eV per atom above the lowest, with another gap and another ranking of the magnetic orders.", "r²SCAN puts the filled 5f levels of plutonium too high and the empty ones too low, so the real gap may be much wider than r²SCAN's, as it was by 1.5 to 2 eV in our tests of three dioxides.", "r²SCAN+rVV10 can choose the wrong magnetic order, or give one to a crystal that really has none."], "caution": "Some of these results are doubtful; see the notes after them.", "structure": {"cell": {"a": 6.338, "b": 9.117, "c": 8.214, "beta": 88.05}, "sites": [["Rb", "2i", 0, 0.2506, 0], ["Sr", "1g", 0.5, 0, 0.5], ["Pu", "1h", 0.5, 0.5, 0.5], ["Br", "2m", 0.2523, 0, 0.2048], ["Br", "2n", 0.2946, 0.5, 0.2115], ["Br", "4o", 0.2448, 0.2753, 0.6217]], "relaxed_in": "r²SCAN+rVV10", "starting_structure": "a calculated one from the Alexandria database"}, "values": {"refractive_index_at_long_wavelengths": 1.8, "electronic_permittivity": 3.23, "refractive_index_at_589_nm": 1.73, "refractive_index_at_589_nm_by_polarisation": {"at 30° from a": 1.65, "along b": 1.71, "at 28° from c": 1.84}, "birefringence_at_long_wavelengths": 0.059, "birefringence_at_589_nm": 0.193, "abbe_number": null, "onset_of_direct_absorption_at_1_per_μm_eV": 1.76, "onset_above_band_gap_eV": 0.14, "onset_of_direct_absorption_at_10_per_μm_eV": 4.2, "direct_absorption_at_589_nm_per_μm": 4.7, "efficiency_of_an_ideal_solar_cell_0.5_μm_thick_by_direct_absorption_percent": 24.3}, "ground_state": {"method": "r²SCAN+rVV10", "program": "dft", "energy_above_hull_meV_per_atom": 101, "magnetic_order": "antiferromagnetic", "kind_of_order_is_decided_in_this_method": false}, "notes_on_the_results": {"notes": ["Every transition is moved up by 0.87 eV, which makes the least direct gap 1.63 eV, as in HSE06. That is also its band gap, to within 0.02 eV.", "The transition across r²SCAN+rVV10's least direct gap is forbidden or nearly so: its Kane energy 2|p|²/m is under 0.01 eV. No transition at that point up to 3.0 eV higher has a mean Kane energy of 1 eV.", "Some polarisation reaches 1 per μm at 1.75 eV, and at 1.94 eV all of them do, a spread of 0.20 eV. The first polarisation lies at 30° from a and the last at 40° from a, 9° apart.", "Up to 9 eV, the mean ε₂, smoothed by 0.1 eV, has 5 peaks, of which the lowest in energy and the most prominent are 0.88 at 2.0 eV, 1.1 at 4.6 eV, 2.1 at 6.0 eV and 3.2 at 7.6 eV.", "Light of 589 nm lies above the direct gap, so the index there is the real part of a complex one, which we haven't tested and which can change fast with the wavelength. The mean index doesn't rise from 656 nm to 486, where it is 1.95 and 1.67, so it has no Abbe number.", "Sunlight (AM1.5G) offers 24.8 mA/cm² above the band gap of 1.62 eV, of which a film 500 nm thick on a mirror, with no reflection at its front, absorbs 20.0. With only the radiative loss of a perfect absorber with that gap, a film's efficiency would be 24.3%. That is as uncertain as the absorption near the edge.", "The shift exceeds the gap that it corrects, so the strength of the absorption near the edge is uncertain. Where that absorption is strong, the index is uncertain too, even at long wavelengths. In a magnet one shift for all transitions is crude, and those within an ion's own shell, which colour many such crystals, are missing. With Pu, spin–orbit coupling could lower the edge by anything from almost nothing to about 1.2 eV, and no value from this spectrum is corrected for that. If p, d or f levels of Pu form a band edge, spin–orbit coupling mixes them, which can brighten a weak or forbidden transition, though not one that parity forbids, and can shrink the spread between polarisations. r²SCAN+rVV10 misplaces the f levels of Pu, so the transitions from or to them are unreliable.", "The remaining notes are on the crystal's structure and ground state.", "The ground state's moments on plutonium are the spins alone, without the orbital moments that spin–orbit coupling brings. The real moments on plutonium, and their order, may be quite different, or they may vanish.", "The magnetic order is undecided, since the orders that were compared may have ended in different structures or states.", "Against the structure on which the magnetic orders were first compared, the lowest one's relaxation strains the crystal by up to 3.2% and shifts atoms by up to 0.10 Å."]}, "run_times": {"this_property": ["HSE06 single point with band energies, 2 runs (24 atoms, 8 k-points, bands at 5 k-points, spin-polarised): 16 to 20 min each on 32 vCPUs (Intel Xeon).", "PBEsol+U single point, with its SCF unconverged (24 atoms, 4 k-points, spin-polarised): 99 s on 4 vCPUs (Intel Xeon).", "PBEsol+U single point, 2 runs (24 atoms, 4 k-points, spin-polarised): 39 to 95 s each on 4 vCPUs (Intel Xeon).", "PBEsol+U search for the lowest filling of the orbitals (24 atoms, 4 k-points, spin-polarised, light settings): 7.2 min on 4 vCPUs (Intel Xeon).", "r²SCAN+rVV10 single point with independent-particle optics, 2 runs (24 atoms, 54 k-points, spin-polarised): 4.1 min (1 k-point for the optics, 76 empty bands) and 81 min (192 empty bands, k·p interpolation between the k-points) on 16 vCPUs (Intel Xeon).", "Together these used 43 vCPU-hours."]}}